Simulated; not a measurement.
{"step": "Al(CH3)2ClF* → Al(CH3)ClF* + CH3*", "face": "RhAl(110)", "about": "Part of a network of reactions for the thermal atomic layer deposition of RhAl on itself. The slab was cut from the crystal at rev-vdW-DF2's lattice (a = 2.990 Å), and is 6.4 Å thick, with its lowest 50% of atoms held and Al and Rh outermost. In rev-vdW-DF2 it had the lowest surface energy of 8 endings of 5 low-index faces that aren't polar, each in its smallest cell, at chemical potentials midway between those of the film's equilibria with its two neighbouring solids. In rev-vdW-DF2's tests of this slab with Cl, CO and an adatom, a finer k-mesh than the energies' moved an energy of adsorption by up to 0.04 eV (2.3%), a wider cell (where the site was the same) by 0.009 eV (0.5%), and more held layers by 0.06 eV (3.7%), where the percentages are of those energies' mean size.", "method": "Plane-wave PAW DFT in our DFT code. rev-vdW-DF2 made the structures and vibrations, from starts that learned potentials proposed, and r²SCAN+rVV10, optB88-vdW and RPBE are single points on those structures. optB88-vdW is close kin to rev-vdW-DF2, so their agreement shows little, and RPBE has no dispersion, so it binds large fragments too weakly. A star marks what is adsorbed. Each fragment is alone in its cell on a clean face, where a film that grows is crowded and rough. Energies are electronic, with no zero-point energy unless they say so. The slab is Al32Rh32, with its lowest 32 atoms held, in a cell of 1.01 nm² by 25 Å, with a dipole correction. Its k-mesh is 2×2 shifted for structures and 3×3 for energies, which are extrapolated from a Gaussian smearing of 0.2 eV. Each energy had a search for lower electronic states. rev-vdW-DF2's also tested for a magnet, and the other methods have spin only where it found one. Wavenumbers are with the slab held still, so by the reduced mass the stretch of a bond to one of its atoms is too low, by up to about half where that atom is much the lighter. Reactants and products are each at their lowest found, and apart, from runs that aren't among those timed here. Atoms count as bonded within 1.22 times the sum of their covalent radii plus 0.1 Å, and hollows of different stacking aren't told apart.", "search": "The learned potential PET-MAD began 18 scans and 40 guesses with the bonds half made, and refined the lowest, which it also tried at 24 other places. Another learned potential climbed from 32 copies of the lowest tops. DFT tried 2 of the lowest paths, and a lower one may exist. Moves between sites and conformers are taken to be faster than the step. One calculator jumped between all these structures, which is the likely cause of any warning on its trajectory's energy.", "known_errors": ["Against 15 barriers of small molecules on Ru, Rh, Ir and NiAl, derived from measurements (three are those of functionals that match molecular beams, one of them RPBE), the mean absolute error was 0.41 eV (46% of the mean size) in rev-vdW-DF2, 0.50 (55%) in r²SCAN+rVV10, 0.35 (39%) in optB88-vdW and 0.16 (18%) in RPBE. On average rev-vdW-DF2 put the 7 from the gas 0.56 eV (77%) too low, the 5 splittings on the surface 0.29 eV (31%) too low and the 3 recombinations 0.28 eV (22%) too high. In rev-vdW-DF2, 29 differences between them of over 0.2 eV (0.87 on average) were 58% off, and 86% had the right sign. So rev-vdW-DF2 missed our pass mark (0.2 eV and 25%, with differences under 50% off and 85% right in sign). RPBE met it. Trends between faces are barely tested. No measured case had a halogen, a precursor or a large ligand, or was on Mo or a silicide.", "In all 26 whole reactions that were checked against tabulated enthalpies (of metal halides, carbonyls and RuO₄), all four methods put the way from the gaseous precursor to the film too far uphill, by a mean 1.6 to 1.9 eV a molecule (47% to 57% of the mean size). Their spread doesn't show this error, and how it's shared among the steps is unknown.", "A random 162 steps were searched again on PET-MAD alone, about three times as hard and from another seed. In rev-vdW-DF2 its top was over 0.1 eV lower (about 14% of a typical barrier) in 24, and that much higher in 11. Only 10 of the lower ones were converged saddles that lead to the products, and those were at most 0.5 eV lower.", "As a test of the program alone, VASP made r²SCAN+rVV10 single points on the same structures for 1099 steps of smaller fragments without spin. Its barriers differed from our DFT code's by a mean 0.004 eV (0.6% of their mean size), and by at most 0.03."], "outcome": "The top is a saddle that was converged on DFT's forces, with a negative curvature along its mode. DFT relaxations from its two sides gave the structures before and after it. Those could stop at 0.05 eV/Å, so either may be a shelf and no true minimum.", "top_above_the_reactants_eV": {"rev-vdW-DF2": 0.17, "r²SCAN+rVV10": 0.09, "optB88-vdW": 0.32, "RPBE": 0.39, "range": "0.30 eV, 124% of their mean size (0.23 eV without RPBE)"}, "reaction_energy_eV": {"rev-vdW-DF2": -0.46, "r²SCAN+rVV10": -0.54, "optB88-vdW": -0.31, "RPBE": -0.28, "range": "0.26 eV, 65% of their mean size (0.23 eV without RPBE)", "signs": "agree"}, "rates": {"about": "By transition-state theory, at kT/h over the highest in free energy of the top and the two sides, with no tunnelling, diffusion or count of equivalent paths. Where two fragments meet, a constant is per site, and is to be multiplied by both coverages. The adsorbate's atoms vibrate harmonically on a rigid slab, with imaginary modes and those under 50 cm⁻¹ raised to that, which understates the entropy of what is loosely bound.", "°C": [200, 300, 400], "forward": {"rev-vdW-DF2_zero_point_change_to_the_top_eV": 0.03, "rev-vdW-DF2_prefactor_over_the_top_at_300_°C_per_s": "3.3e+11", "log10_rate_constant_per_s": {"rev-vdW-DF2": [9.3, 9.7, 9.9], "r²SCAN+rVV10": [10.3, 10.5, 10.6], "optB88-vdW": [7.8, 8.4, 8.9], "RPBE": [7.1, 7.8, 8.4], "range": [3.2, 2.7, 2.2], "range_without_RPBE": [2.5, 2.1, 1.7]}}, "backward": {"rev-vdW-DF2_zero_point_change_to_the_top_eV": 0.04, "rev-vdW-DF2_prefactor_over_the_top_at_300_°C_per_s": "1.5e+12", "log10_rate_constant_per_s": {"rev-vdW-DF2": [5.0, 6.3, 7.1], "r²SCAN+rVV10": [5.2, 6.4, 7.2], "optB88-vdW": [5.2, 6.4, 7.2], "RPBE": [4.8, 6.0, 6.9], "range": [0.4, 0.4, 0.3], "range_without_RPBE": [0.2, 0.1, 0.1]}}}, "in_rev-vdW-DF2": {"apart": {"Al(CH3)2ClF*": "Cl to 1 Rh; F to 1 Al", "Al(CH3)ClF*": "Al to 1 Al and 1 Rh; Cl to 1 Rh; F to 1 Al", "CH3*": "C to 1 Al and 2 Rh"}, "along_the_path": {"before": {"eV_against_the_top_on_the_structures_mesh": -0.05, "parting_Al1–C6_Å": 2.54, "bonded": "Al to 1 Al and 1 Rh; C to 1 Al and 1 Rh; H to 1 Al; Cl to 1 Rh; F to 1 Al"}, "top": {"eV_against_the_top_on_the_structures_mesh": 0.0, "parting_Al1–C6_Å": 2.94, "bonded": "Al to 1 Al and 2 Rh; C to 1 Al and 1 Rh; H to 1 Al; Cl to 1 Rh; F to 1 Al"}, "after": {"eV_against_the_top_on_the_structures_mesh": -0.62, "parting_Al1–C6_Å": 4.23, "bonded": "Al to 1 Al and 2 Rh; C to 1 Rh; Cl to 1 Rh; F to 1 Al"}}, "at_the_top": {"bonds_to_the_slab_Å": {"Al1–Rh(s)": [2.57, 3.0], "Al1–Al(s)": [2.78], "C6–Al(s)": [2.21], "C6–Rh(s)": [2.34], "H9–Al(s)": [1.99], "Cl10–Rh(s)": [2.56], "F11–Al(s)": [1.89]}, "own_bonds_Å": {"Al1–C2": 1.96, "Al1–Cl10": 2.27, "Al1–F11": 1.81}, "bader_charge_e": -0.62, "bader_charges_e": {"Al1": 2.22, "C2": -0.69, "C6": -0.48, "Cl10": -0.71, "F11": -0.96}, "work_function_eV": {"clean": 5.05, "with_it": 4.87}, "d_band_centre_of_the_bonded_atoms_when_clean_eV": -1.61, "largest_move_of_a_slab_atom_Å": 0.28, "wavenumbers_cm-1": "110i 45 66 99 128 162 170 181 186 203 213 244 333 348 369 502 625 632 666 672 736 1184 1254 1343 1402 1406 1424 2721 2931 2950 3005 3016 3024", "structure_Å": "Al1 0.00 0.00 2.26; C2 -0.40 -0.60 4.08; H3 -1.32 -1.20 4.13; H4 0.41 -1.18 4.55; H5 -0.55 0.31 4.69; C6 -0.12 -2.90 1.84; H7 -1.14 -3.09 2.23; H8 0.44 -2.37 2.61; H9 0.37 -3.91 1.90; Cl10 1.90 1.23 2.44; F11 -1.19 1.33 1.95; Al(s) -1.19 1.21 0.06; Rh(s) 1.48 1.16 -0.08; Rh(s) -0.27 -1.36 0.09; Al(s) 0.68 -3.73 -0.05"}}, "run_times": ["a search for a fragment's poses with the learned potential PET-MAD (75 atoms): 691 s on 16 vCPUs (Intel Xeon).", "a search for a step's saddles with the learned potential PET-MAD (75 atoms): 886 s on 16 vCPUs (AMD EPYC).", "rev-vdW-DF2 search for a saddle and its ends in our DFT code, with the learned potential PET-MAD choosing the steps (75 atoms): 1,371 s on 16 vCPUs (Intel Xeon).", "rev-vdW-DF2 relaxation of a slab in our DFT code (64 atoms): 21 s on 16 vCPUs (AMD EPYC).", "rev-vdW-DF2 single point on a slab in our DFT code, with a search for lower electronic states, 3 runs (64 to 75 atoms): 12 to 1,081 s each on 16 vCPUs (AMD EPYC, Intel Xeon).", "r²SCAN+rVV10 single point on a slab in our DFT code, with a search for lower electronic states, 2 runs (64 to 75 atoms): 72 to 116 s each on 16 vCPUs (AMD EPYC).", "optB88-vdW single point on a slab in our DFT code, with a search for lower electronic states, 2 runs (64 to 75 atoms): 21 to 34 s each on 16 vCPUs (AMD EPYC).", "RPBE single point on a slab in our DFT code, with a search for lower electronic states, 2 runs (64 to 75 atoms): 18 to 26 s each on 16 vCPUs (AMD EPYC).", "searches for saddles and their ends with a learned potential, and not DFT (75 atoms): 42 s on one shared H100.", "rev-vdW-DF2 force constants of an adsorbate by finite differences in our DFT code, 2 runs (75 atoms): 473 to 1,448 s each on 16 vCPUs (Intel Xeon)."]}